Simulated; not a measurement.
{"formula": "ScZr2Sn", "space_group": "Cmcm", "property": "magnetic ground state among collinear orders", "method": {"name": "r²SCAN", "program": "dft", "known_error": "On metals with no moment on V to Ni or in an f shell in our tests, it told rightly whether a magnet has a net moment or is an antiferromagnet in 4 of 7, gave moments to 7 of 18 that have no magnetic order, and made weak magnets' moments several times too large. Its competing phases and elements may have used any of our builds. Put on one zero, their energies agreed within 0.13 meV per atom in nine of ten, but about one magnetic run in fifty ended in another state."}, "notes": ["The values leave out spin–orbit coupling."], "structure": {"cell": {"a": 4.286, "b": 20.721, "c": 4.294}, "sites": [["Sc", "4c", 0, 0.1896, 0.25], ["Zr", "4c", 0, 0.5556, 0.25], ["Zr", "4c", 0, 0.9421, 0.25], ["Sn", "4c", 0, 0.3331, 0.25]], "relaxed_in": "r²SCAN", "starting_structure": "a calculated one from the Alexandria database"}, "values": {"magnetic_order": "none", "kind_of_order_is_decided_in_this_method": true, "net_moment_μB_per_formula_unit": 0.0}, "ground_state": {"method": "r²SCAN", "program": "dft", "energy_above_hull_meV_per_atom": 10}, "notes_on_the_results": {"notes": ["No lower state came from starting with parallel spins."]}}